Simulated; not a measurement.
{"material": "amorphous AlPO₄ on InGaAs₂", "family": "amorphous insulators on silicon, germanium and other cubic channels", "design": {"channel": "InGaAs2", "host": "P", "guest": "Al", "share": 0.5, "nitrogen": 0}, "what": "one periodic stack of amorphous AlPO₄ and InGaAs₂(001), with two interfaces", "formula": "Al26Ga24In24As40O116P26", "method": "A stack is periodic, with two abrupt interfaces on InGaAs₂(001), and has no native oxide, interlayer, hydrogen or fixed charge. Both of the channel's faces end in Ga and In. The insulator has just enough extra anions to take the electrons of the faces' cut bonds. The channel is an unstrained, ordered cell of eight atoms, and not a random alloy. The insulator was melted and quenched between the faces by the learned potential PET-MAD, with every mass set to 25 u, under restraints that keep the channel whole, its back bonds free of anions, the anions apart and the film unpolarised. Then r²SCAN relaxed it for up to about eight steps at one k-point, with the channel's inner planes held, and lined up the two sides by the potentials at their atoms. The insulator's edges are medians over 6 cells of the glass alone, which PET-MAD quenched and r²SCAN relaxed. They are from PBE0 with 1/ε∞ of exact exchange, in one snapshot of PET-MAD's zero-point and 300 K vibrations. The channel's edges are HSE06's at r²SCAN's lattice, with the valence edge raised as spin–orbit coupling raises r²SCAN's. The code is our DFT code, but for the channel's lattice and spin–orbit shift and the glass's ε∞, which are VASP's.", "check_against_measurements": {"summary": "This method failed its check, against internal photoemission from one group on 12 channels and photoemission from seven groups on silicon. Between channels, a change in the insulator's conduction edge over the channel's valence edge was 0.68 eV off (root mean square), where 0.5 was allowed and predicting no change gives 0.70. A change of insulator was 0.69 eV off for electrons, against 0.64, and 0.87 for holes, against 0.92. Without silica, both were about twice as far off as predicting no change. Against internal photoemission, the conduction edges of insulators other than silica lay 0.5 eV too low on silicon, on average, and 0.5 eV too high on germanium. Barriers for holes were 0.7 eV too high on average, and Al₂O₃'s and HfO₂'s on silicon 0.9 to 2.3 eV too high. Nine of the alloy channels weren't compared, SiGe among them. The channel's gap, which the barrier for electrons subtracts, is unchecked, as are the density, the permittivity and the bonds.", "properties": {}}, "caveats": ["The potential feels no long-range field, and it sets where the ions near the interface end up, and so the interface's dipole. Melting eight pairs again in r²SCAN moved their mean barriers by up to 0.7 eV, and the standard errors leave that out.", "A stack has a gap if r²SCAN gives it over 0.3 eV at its one k-point. The others are averaged in, and the mean is unsound if they are the majority.", "By our own rule, a cell is partly crystallised if its cations' strongest Bragg peak is over half a perfect crystal's. Glassy ones have 0.15 to 0.4 of it, and some lie between.", "The hybrid's gaps of these glasses can miss those of real films by about 2 eV either way. Silica's is 9.9 eV against a measured 8.9 (Afanas'ev and Stesmans, 2000)."], "against_photoemission": "This very pair wasn't compared. In the check's Al₂O₃ on InGaAs₂, the insulator's conduction edge over the channel's valence edge is 0.27 eV below one group's measured value, and the barrier for holes is 1.33 eV above what follows from that group's gap of the insulator. This design may miss by another amount.", "this_stack": {"electron_barrier_ev": 4.746, "hole_barrier_ev": 3.801, "r2scan_gap_at_one_k_point_ev": 1.531}, "mean_of_all_stacks": {"electron_barrier_ev": 4.843, "hole_barrier_ev": 3.701, "percent_with_a_gap": 60.0}, "partly_crystallised": false, "strongest_bragg_peak_of_the_cations": 0.21, "mean_atom_of_the_channel_faces": {"bonds_to_insulator_anions": 2.312, "bonds_to_insulator_cations": 0.25, "bonds_along_the_face": 0.0, "share_with_under_four_bonds": 0.0}, "largest_force_left_ev_angstrom": 0.116, "quench_ps": 13.8, "structure_from_learned_potential": {"lattice_angstrom": [[11.782, 0.0, 0.0], [0.0, 11.782, 0.0], [0.0, 0.0, 34.245]], "sites_fractional": [["Ga", 0.0371, 0.0411, 0.4281], ["In", 0.2661, 0.28, 0.4305], ["Ga", 0.9989, 0.4837, 0.421], ["In", 0.2805, 0.7811, 0.4327], ["Ga", 0.496, 0.9689, 0.4298], ["In", 0.7568, 0.2771, 0.4187], ["Ga", 0.482, 0.5084, 0.4312], ["In", 0.7369, 0.7247, 0.4293], ["As", 0.1203, 0.3666, 0.3813], ["As", 0.3933, 0.1273, 0.3929], ["As", 0.1252, 0.8868, 0.3897], ["As", 0.3797, 0.6358, 0.386], ["As", 0.6047, 0.3938, 0.3847], ["As", 0.8887, 0.1296, 0.3859], ["As", 0.6153, 0.8608, 0.3849], ["As", 0.8896, 0.627, 0.3854], ["Ga", 0.9999, 0.2476, 0.3413], ["In", 0.2577, 0.0089, 0.3453], ["Ga", 0.0065, 0.7581, 0.3448], ["In", 0.2516, 0.5049, 0.3433], ["Ga", 0.5026, 0.2498, 0.3451], ["In", 0.7502, 0.9985, 0.3449], ["Ga", 0.4967, 0.7474, 0.342], ["In", 0.7522, 0.5049, 0.3424], ["As", 0.1151, 0.125, 0.301], ["As", 0.385, 0.375, 0.301], ["As", 0.1151, 0.625, 0.301], ["As", 0.385, 0.875, 0.301], ["As", 0.6151, 0.125, 0.301], ["As", 0.885, 0.375, 0.301], ["As", 0.6151, 0.625, 0.301], ["As", 0.885, 0.875, 0.301], ["Ga", 0.0, 0.0, 0.258], ["In", 0.25, 0.25, 0.258], ["Ga", 0.0, 0.5, 0.258], ["In", 0.25, 0.75, 0.258], ["Ga", 0.5, 0.0, 0.258], ["In", 0.75, 0.25, 0.258], ["Ga", 0.5, 0.5, 0.258], ["In", 0.75, 0.75, 0.258], ["As", 0.1151, 0.375, 0.215], ["As", 0.385, 0.125, 0.215], ["As", 0.1151, 0.875, 0.215], ["As", 0.385, 0.625, 0.215], ["As", 0.6151, 0.375, 0.215], ["As", 0.885, 0.125, 0.215], ["As", 0.6151, 0.875, 0.215], ["As", 0.885, 0.625, 0.215], ["Ga", 0.0, 0.25, 0.172], ["In", 0.25, 0.0, 0.172], ["Ga", 0.0, 0.75, 0.172], ["In", 0.25, 0.5, 0.172], ["Ga", 0.5, 0.25, 0.172], ["In", 0.75, 0.0, 0.172], ["Ga", 0.5, 0.75, 0.172], ["In", 0.75, 0.5, 0.172], ["As", 0.1151, 0.125, 0.129], ["As", 0.385, 0.375, 0.129], ["As", 0.1151, 0.625, 0.129], ["As", 0.385, 0.875, 0.129], ["As", 0.6151, 0.125, 0.129], ["As", 0.885, 0.375, 0.129], ["As", 0.6151, 0.625, 0.129], ["As", 0.885, 0.875, 0.129], ["Ga", 0.9953, 0.0051, 0.0872], ["In", 0.2397, 0.2642, 0.0866], ["Ga", 0.9961, 0.5024, 0.087], ["In", 0.2525, 0.7509, 0.0861], ["Ga", 0.4967, 0.0014, 0.0879], ["In", 0.7523, 0.2536, 0.0857], ["Ga", 0.5023, 0.5052, 0.0832], ["In", 0.7479, 0.748, 0.0844], ["As", 0.0965, 0.3763, 0.0435], ["As", 0.3804, 0.1313, 0.0494], ["As", 0.1142, 0.8834, 0.0462], ["As", 0.3815, 0.6346, 0.0378], ["As", 0.6302, 0.3845, 0.0407], ["As", 0.8879, 0.1326, 0.0411], ["As", 0.6116, 0.8844, 0.0434], ["As", 0.8709, 0.6075, 0.0432], ["Ga", 0.9889, 0.2439, 0.9886], ["In", 0.2182, 0.0434, 0.008], ["Ga", 0.98, 0.7566, 0.014], ["In", 0.2196, 0.5151, 0.0045], ["Ga", 0.5082, 0.2465, 0.0097], ["In", 0.7326, 0.0265, 0.0021], ["Ga", 0.475, 0.7913, 0.0004], ["In", 0.7569, 0.4821, 0.9844], ["Al", 0.6172, 0.3104, 0.5266], ["O", 0.5861, 0.5305, 0.6139], ["P", 0.6177, 0.2432, 0.8733], ["O", 0.9438, 0.583, 0.709], ["O", 0.5091, 0.9815, 0.6972], ["O", 0.2708, 0.0512, 0.9441], ["O", 0.3727, 0.4417, 0.8342], ["O", 0.1975, 0.5973, 0.8111], ["Al", 0.1086, 0.219, 0.496], ["O", 0.9711, 0.9939, 0.4756], ["O", 0.6059, 0.2695, 0.917], ["Al", 0.915, 0.6849, 0.6002], ["P", 0.1851, 0.9763, 0.6857], ["P", 0.6455, 0.7144, 0.9402], ["Al", 0.8945, 0.6244, 0.5166], ["O", 0.1757, 0.9281, 0.7265], ["O", 0.2653, 0.7818, 0.7836], ["Al", 0.0056, 0.9242, 0.622], ["Al", 0.6567, 0.9744, 0.6965], ["P", 0.4974, 0.4168, 0.8313], ["O", 0.8607, 0.3084, 0.7988], ["O", 0.7817, 0.0768, 0.4832], ["O", 0.1915, 0.6823, 0.9214], ["O", 0.7405, 0.055, 0.9375], ["P", 0.8779, 0.3693, 0.4939], ["O", 0.6501, 0.3568, 0.5744], ["O", 0.3961, 0.582, 0.7413], ["P", 0.9103, 0.4416, 0.6086], ["Al", 0.8685, 0.2503, 0.847], ["O", 0.3125, 0.9463, 0.672], ["O", 0.6795, 0.6431, 0.9758], ["O", 0.705, 0.8631, 0.5918], ["P", 0.6645, 0.4822, 0.5833], ["Al", 0.6398, 0.6323, 0.5027], ["O", 0.2713, 0.7199, 0.7029], ["O", 0.4035, 0.3503, 0.9903], ["O", 0.9069, 0.4157, 0.6522], ["O", 0.0182, 0.7943, 0.5937], ["O", 0.4191, 0.369, 0.619], ["O", 0.6778, 0.8666, 0.6629], ["O", 0.1085, 0.9111, 0.6582], ["P", 0.3321, 0.604, 0.7054], ["Al", 0.1483, 0.6111, 0.4926], ["O", 0.2185, 0.5214, 0.705], ["O", 0.9642, 0.5408, 0.7801], ["P", 0.0724, 0.6525, 0.9356], ["P", 0.243, 0.7158, 0.8209], ["O", 0.2725, 0.5469, 0.5193], ["O", 0.7829, 0.6559, 0.4842], ["O", 0.7377, 0.8026, 0.9302], ["P", 0.1974, 0.4014, 0.7229], ["O", 0.0198, 0.2096, 0.8357], ["O", 0.2275, 0.3068, 0.4892], ["O", 0.8021, 0.5764, 0.8469], ["Al", 0.9239, 0.4361, 0.9215], ["P", 0.8621, 0.0773, 0.9181], ["P", 0.3481, 0.2901, 0.5926], ["O", 0.8473, 0.1325, 0.8787], ["O", 0.7634, 0.9585, 0.7332], ["P", 0.7653, 0.8495, 0.6314], ["O", 0.7555, 0.3298, 0.5007], ["P", 0.4249, 0.0183, 0.6659], ["P", 0.1422, 0.0289, 0.5615], ["P", 0.0753, 0.291, 0.8637], ["O", 0.2536, 0.4429, 0.9513], ["O", 0.2747, 0.3178, 0.7024], ["O", 0.852, 0.3504, 0.7267], ["O", 0.6765, 0.2992, 0.762], ["O", 0.6304, 0.1863, 0.4495], ["O", 0.8318, 0.9057, 0.5216], ["O", 0.5952, 0.1426, 0.9824], ["P", 0.8277, 0.0645, 0.7165], ["P", 0.3692, 0.9614, 0.9394], ["P", 0.623, 0.4266, 0.7558], ["O", 0.42, 0.1869, 0.58], ["O", 0.4598, 0.4566, 0.9277], ["O", 0.0826, 0.5232, 0.4614], ["P", 0.3279, 0.6389, 0.5481], ["O", 0.4196, 0.8646, 0.4612], ["P", 0.6491, 0.1057, 0.4834], ["Al", 0.1902, 0.7841, 0.7397], ["Al", 0.4744, 0.8425, 0.5111], ["O", 0.5818, 0.6022, 0.4574], ["O", 0.8188, 0.7311, 0.6354], ["O", 0.8231, 0.1514, 0.7542], ["O", 0.6182, 0.7782, 0.5172], ["O", 0.723, 0.2975, 0.8554], ["O", 0.5869, 0.4443, 0.7159], ["O", 0.9585, 0.3489, 0.88], ["O", 0.4149, 0.7058, 0.5245], ["P", 0.9575, 0.6393, 0.7496], ["O", 0.464, 0.9922, 0.6247], ["O", 0.9144, 0.9602, 0.9124], ["Al", 0.4404, 0.5145, 0.6241], ["O", 0.3315, 0.8806, 0.9076], ["O", 0.8771, 0.3969, 0.448], ["Al", 0.2213, 0.1965, 0.9359], ["O", 0.8624, 0.9362, 0.6337], ["O", 0.1508, 0.3812, 0.8464], ["O", 0.9191, 0.3742, 0.9684], ["O", 0.0747, 0.3754, 0.7132], ["O", 0.6231, 0.6468, 0.9035], ["O", 0.514, 0.2916, 0.8478], ["O", 0.1312, 0.2309, 0.8978], ["Al", 0.4043, 0.0362, 0.5787], ["O", 0.9326, 0.3467, 0.5825], ["O", 0.494, 0.3708, 0.5116], ["O", 0.347, 0.2685, 0.927], ["O", 0.7819, 0.4814, 0.9206], ["O", 0.3047, 0.3534, 0.5573], ["Al", 0.8794, 0.8369, 0.9379], ["O", 0.2203, 0.3984, 0.7665], ["O", 0.2326, 0.7135, 0.5637], ["O", 0.3674, 0.9025, 0.9801], ["O", 0.3462, 0.7057, 0.8491], ["O", 0.8916, 0.8575, 0.9877], ["O", 0.1352, 0.1323, 0.5354], ["O", 0.1732, 0.1038, 0.6828], ["O", 0.0819, 0.6517, 0.9813], ["O", 0.3977, 0.1427, 0.6715], ["O", 0.7077, 0.5056, 0.7752], ["O", 0.3665, 0.4269, 0.4526], ["O", 0.6207, 0.1584, 0.5224], ["O", 0.5197, 0.4112, 0.7863], ["O", 0.0592, 0.719, 0.7479], ["O", 0.383, 0.5778, 0.5817], ["Al", 0.2369, 0.4564, 0.8129], ["O", 0.1611, 0.7822, 0.8484], ["O", 0.202, 0.7408, 0.4815], ["Al", 0.5963, 0.1173, 0.9301], ["O", 0.5802, 0.4912, 0.8519], ["O", 0.7326, 0.1044, 0.6875], ["O", 0.8481, 0.6968, 0.7646], ["O", 0.8328, 0.6974, 0.5565], ["O", 0.5853, 0.9957, 0.4755], ["O", 0.5346, 0.777, 0.9511], ["O", 0.2482, 0.2509, 0.619], ["Al", 0.7006, 0.5407, 0.88], ["O", 0.9692, 0.2797, 0.4998], ["O", 0.479, 0.0194, 0.9295], ["O", 0.7855, 0.5021, 0.6001], ["O", 0.255, 0.0221, 0.5833], ["O", 0.1394, 0.19, 0.9793], ["Al", 0.1058, 0.7807, 0.5503], ["O", 0.0457, 0.034, 0.5914], ["O", 0.9294, 0.1489, 0.9464], ["Al", 0.2665, 0.2119, 0.6676], ["O", 0.9807, 0.553, 0.603], ["Al", 0.3462, 0.391, 0.5072], ["O", 0.6521, 0.5473, 0.5443], ["Al", 0.821, 0.5782, 0.798], ["P", 0.849, 0.9581, 0.4816], ["P", 0.8083, 0.2802, 0.7599], ["O", 0.9453, 0.0574, 0.7033], ["Al", 0.9449, 0.4365, 0.7002], ["O", 0.6063, 0.1149, 0.8739], ["Al", 0.2617, 0.7664, 0.8873], ["O", 0.0357, 0.6707, 0.5231], ["O", 0.1279, 0.9207, 0.5365], ["P", 0.3733, 0.3862, 0.9469], ["O", 0.9023, 0.4771, 0.5164], ["O", 0.0346, 0.5367, 0.9207], ["Al", 0.739, 0.8131, 0.5459], ["O", 0.4515, 0.9503, 0.5426], ["O", 0.9848, 0.7405, 0.9235], ["O", 0.8054, 0.8876, 0.4482], ["O", 0.388, 0.5802, 0.6656], ["O", 0.1237, 0.1522, 0.4496]]}, "structure_after_r2scan": {"lattice_angstrom": [[11.782, 0.0, 0.0], [0.0, 11.782, 0.0], [0.0, 0.0, 34.245]], "sites_fractional": [["Ga", 0.0357, 0.0327, 0.4281], ["In", 0.266, 0.271, 0.4308], ["Ga", 0.0008, 0.4732, 0.4208], ["In", 0.2797, 0.7714, 0.4337], ["Ga", 0.4956, 0.9554, 0.4306], ["In", 0.7557, 0.2689, 0.4195], ["Ga", 0.4822, 0.4978, 0.4316], ["In", 0.7351, 0.7122, 0.4301], ["As", 0.1221, 0.3585, 0.3808], ["As", 0.3953, 0.119, 0.3938], ["As", 0.125, 0.8788, 0.3903], ["As", 0.3806, 0.6286, 0.3866], ["As", 0.6053, 0.3864, 0.385], ["As", 0.8885, 0.1244, 0.3861], ["As", 0.616, 0.8517, 0.3853], ["As", 0.8924, 0.6216, 0.3865], ["Ga", 0.9973, 0.2444, 0.3412], ["In", 0.2556, 0.0057, 0.3461], ["Ga", 0.0051, 0.7549, 0.3449], ["In", 0.2494, 0.502, 0.3436], ["Ga", 0.5004, 0.2454, 0.3453], ["In", 0.7474, 0.9947, 0.3456], ["Ga", 0.4941, 0.7438, 0.3421], ["In", 0.7514, 0.5032, 0.3432], ["As", 0.1151, 0.125, 0.301], ["As", 0.385, 0.375, 0.301], ["As", 0.1151, 0.625, 0.301], ["As", 0.385, 0.875, 0.301], ["As", 0.6151, 0.125, 0.301], ["As", 0.885, 0.375, 0.301], ["As", 0.6151, 0.625, 0.301], ["As", 0.885, 0.875, 0.301], ["Ga", 0.0, 0.0, 0.258], ["In", 0.25, 0.25, 0.258], ["Ga", 0.0, 0.5, 0.258], ["In", 0.25, 0.75, 0.258], ["Ga", 0.5, 0.0, 0.258], ["In", 0.75, 0.25, 0.258], ["Ga", 0.5, 0.5, 0.258], ["In", 0.75, 0.75, 0.258], ["As", 0.1151, 0.375, 0.215], ["As", 0.385, 0.125, 0.215], ["As", 0.1151, 0.875, 0.215], ["As", 0.385, 0.625, 0.215], ["As", 0.6151, 0.375, 0.215], ["As", 0.885, 0.125, 0.215], ["As", 0.6151, 0.875, 0.215], ["As", 0.885, 0.625, 0.215], ["Ga", 0.0, 0.25, 0.172], ["In", 0.25, 0.0, 0.172], ["Ga", 0.0, 0.75, 0.172], ["In", 0.25, 0.5, 0.172], ["Ga", 0.5, 0.25, 0.172], ["In", 0.75, 0.0, 0.172], ["Ga", 0.5, 0.75, 0.172], ["In", 0.75, 0.5, 0.172], ["As", 0.1151, 0.125, 0.129], ["As", 0.385, 0.375, 0.129], ["As", 0.1151, 0.625, 0.129], ["As", 0.385, 0.875, 0.129], ["As", 0.6151, 0.125, 0.129], ["As", 0.885, 0.375, 0.129], ["As", 0.6151, 0.625, 0.129], ["As", 0.885, 0.875, 0.129], ["Ga", 0.9978, 0.0015, 0.0872], ["In", 0.2431, 0.2601, 0.0865], ["Ga", 0.9999, 0.4982, 0.087], ["In", 0.2564, 0.7457, 0.0861], ["Ga", 0.4979, 0.0003, 0.0875], ["In", 0.7549, 0.2499, 0.0859], ["Ga", 0.5046, 0.501, 0.0833], ["In", 0.7502, 0.7448, 0.0846], ["As", 0.0982, 0.3693, 0.0434], ["As", 0.3813, 0.1278, 0.0478], ["As", 0.1149, 0.8756, 0.0466], ["As", 0.384, 0.6269, 0.0375], ["As", 0.6323, 0.3797, 0.0411], ["As", 0.8893, 0.1259, 0.0413], ["As", 0.6119, 0.8787, 0.0439], ["As", 0.8719, 0.6012, 0.0438], ["Ga", 0.9889, 0.2334, 0.9885], ["In", 0.2204, 0.0315, 0.0085], ["Ga", 0.9819, 0.7484, 0.0144], ["In", 0.2222, 0.507, 0.0042], ["Ga", 0.5128, 0.2412, 0.0086], ["In", 0.7361, 0.0157, 0.0025], ["Ga", 0.4788, 0.7823, 0.0008], ["In", 0.7634, 0.4724, 0.9852], ["Al", 0.6215, 0.2945, 0.5264], ["O", 0.5916, 0.5102, 0.615], ["P", 0.618, 0.231, 0.875], ["O", 0.941, 0.5503, 0.709], ["O", 0.5098, 0.9486, 0.6969], ["O", 0.2675, 0.0329, 0.9437], ["O", 0.373, 0.4267, 0.8338], ["O", 0.1952, 0.5783, 0.8128], ["Al", 0.1125, 0.2036, 0.4964], ["O", 0.9732, 0.9799, 0.4756], ["O", 0.6053, 0.2575, 0.9187], ["Al", 0.923, 0.6617, 0.5992], ["P", 0.1859, 0.9484, 0.6854], ["P", 0.649, 0.7011, 0.9404], ["Al", 0.8996, 0.6075, 0.5158], ["O", 0.1752, 0.9, 0.726], ["O", 0.2615, 0.7604, 0.7837], ["Al", 0.0103, 0.9003, 0.6204], ["Al", 0.6571, 0.9411, 0.6988], ["P", 0.4975, 0.4019, 0.832], ["O", 0.8569, 0.2875, 0.799], ["O", 0.7838, 0.0615, 0.4834], ["O", 0.1964, 0.6674, 0.9225], ["O", 0.7409, 0.0397, 0.9379], ["P", 0.8825, 0.3537, 0.4935], ["O", 0.654, 0.3384, 0.5743], ["O", 0.3938, 0.5583, 0.7421], ["P", 0.9152, 0.4181, 0.6082], ["Al", 0.8676, 0.2347, 0.8476], ["O", 0.313, 0.9179, 0.672], ["O", 0.6827, 0.6313, 0.9764], ["O", 0.7101, 0.8386, 0.593], ["P", 0.6694, 0.4633, 0.5839], ["Al", 0.6445, 0.6144, 0.5033], ["O", 0.2684, 0.6916, 0.7028], ["O", 0.4208, 0.3533, 0.9872], ["O", 0.9133, 0.3877, 0.6514], ["O", 0.0252, 0.7719, 0.5923], ["O", 0.4253, 0.3481, 0.62], ["O", 0.6876, 0.8379, 0.6645], ["O", 0.1094, 0.8851, 0.6575], ["P", 0.3326, 0.5776, 0.7055], ["Al", 0.1551, 0.5895, 0.4927], ["O", 0.2232, 0.4902, 0.7032], ["O", 0.9604, 0.5152, 0.7805], ["P", 0.0757, 0.641, 0.9362], ["P", 0.2419, 0.6967, 0.8216], ["O", 0.2786, 0.5268, 0.5202], ["O", 0.787, 0.6372, 0.4839], ["O", 0.7434, 0.7849, 0.929], ["P", 0.199, 0.3742, 0.7237], ["O", 0.0186, 0.1942, 0.8361], ["O", 0.2322, 0.2907, 0.4903], ["O", 0.8002, 0.5626, 0.8463], ["Al", 0.9249, 0.425, 0.9212], ["P", 0.8618, 0.065, 0.9184], ["P", 0.354, 0.2685, 0.594], ["O", 0.8455, 0.1155, 0.8783], ["O", 0.7514, 0.927, 0.7393], ["P", 0.7733, 0.8246, 0.6321], ["O", 0.7595, 0.3136, 0.4999], ["P", 0.4261, 0.9889, 0.6661], ["P", 0.1466, 0.0086, 0.5606], ["P", 0.075, 0.2747, 0.8641], ["O", 0.2497, 0.4226, 0.9525], ["O", 0.2748, 0.2851, 0.7052], ["O", 0.8535, 0.3128, 0.7258], ["O", 0.6741, 0.2754, 0.7616], ["O", 0.633, 0.1698, 0.4486], ["O", 0.8349, 0.8902, 0.522], ["O", 0.5979, 0.1314, 0.9833], ["P", 0.8239, 0.028, 0.7232], ["P", 0.3693, 0.9468, 0.9398], ["P", 0.6218, 0.4031, 0.7559], ["O", 0.4254, 0.1647, 0.5817], ["O", 0.4432, 0.4408, 0.919], ["O", 0.0898, 0.5026, 0.4611], ["P", 0.3343, 0.6191, 0.5489], ["O", 0.4218, 0.8488, 0.462], ["P", 0.6516, 0.0905, 0.4828], ["Al", 0.1879, 0.7563, 0.7396], ["Al", 0.479, 0.823, 0.5115], ["O", 0.5831, 0.5904, 0.458], ["O", 0.829, 0.707, 0.6352], ["O", 0.8142, 0.1221, 0.7586], ["O", 0.6239, 0.7609, 0.5174], ["O", 0.7239, 0.2857, 0.8576], ["O", 0.5832, 0.4202, 0.7163], ["O", 0.9595, 0.3344, 0.8805], ["O", 0.4213, 0.6854, 0.5252], ["P", 0.9555, 0.6102, 0.7488], ["O", 0.4648, 0.9654, 0.6248], ["O", 0.9192, 0.9499, 0.9142], ["Al", 0.4458, 0.4937, 0.6247], ["O", 0.3366, 0.8632, 0.9082], ["O", 0.881, 0.3834, 0.448], ["Al", 0.219, 0.1788, 0.9363], ["O", 0.8688, 0.9131, 0.6339], ["O", 0.152, 0.3632, 0.8469], ["O", 0.9218, 0.3656, 0.9686], ["O", 0.0761, 0.3488, 0.7143], ["O", 0.6217, 0.6311, 0.9047], ["O", 0.5143, 0.2781, 0.8495], ["O", 0.1312, 0.2138, 0.8979], ["Al", 0.408, 0.0148, 0.5791], ["O", 0.9353, 0.3245, 0.5813], ["O", 0.4985, 0.356, 0.5114], ["O", 0.3469, 0.2476, 0.9303], ["O", 0.7831, 0.4701, 0.9206], ["O", 0.3107, 0.331, 0.5585], ["Al", 0.8825, 0.8249, 0.9381], ["O", 0.2214, 0.3784, 0.7672], ["O", 0.2388, 0.6936, 0.5641], ["O", 0.3681, 0.8896, 0.9808], ["O", 0.3476, 0.6884, 0.8488], ["O", 0.8907, 0.8469, 0.988], ["O", 0.1398, 0.1122, 0.5347], ["O", 0.174, 0.076, 0.6825], ["O", 0.0838, 0.6402, 0.9819], ["O", 0.3994, 0.1131, 0.6729], ["O", 0.7085, 0.4813, 0.7745], ["O", 0.3677, 0.4151, 0.4532], ["O", 0.6224, 0.1436, 0.5217], ["O", 0.5206, 0.3902, 0.787], ["O", 0.0586, 0.6878, 0.7466], ["O", 0.3891, 0.5573, 0.5823], ["Al", 0.2368, 0.438, 0.8134], ["O", 0.1623, 0.7641, 0.8495], ["O", 0.2073, 0.7205, 0.4825], ["Al", 0.5966, 0.1038, 0.9311], ["O", 0.5806, 0.4787, 0.8512], ["O", 0.7384, 0.0682, 0.6909], ["O", 0.8476, 0.672, 0.7627], ["O", 0.8393, 0.6792, 0.5561], ["O", 0.5882, 0.9802, 0.4754], ["O", 0.541, 0.768, 0.9518], ["O", 0.2545, 0.2296, 0.6207], ["Al", 0.7003, 0.5277, 0.8801], ["O", 0.9728, 0.2637, 0.4995], ["O", 0.4778, 0.008, 0.9309], ["O", 0.7906, 0.481, 0.6008], ["O", 0.2584, 0.003, 0.583], ["O", 0.1371, 0.1744, 0.9795], ["Al", 0.1133, 0.7603, 0.5489], ["O", 0.0492, 0.0119, 0.5903], ["O", 0.9245, 0.1433, 0.9458], ["Al", 0.2694, 0.1841, 0.6688], ["O", 0.9864, 0.529, 0.603], ["Al", 0.3504, 0.3743, 0.5083], ["O", 0.6573, 0.5309, 0.5454], ["Al", 0.8182, 0.5583, 0.7976], ["P", 0.8514, 0.9434, 0.4819], ["P", 0.8053, 0.2525, 0.7606], ["O", 0.9437, 0.0129, 0.7136], ["Al", 0.9446, 0.4041, 0.7001], ["O", 0.6071, 0.1029, 0.8752], ["Al", 0.2663, 0.7496, 0.8875], ["O", 0.0416, 0.6498, 0.5227], ["O", 0.1347, 0.9007, 0.5355], ["P", 0.3712, 0.3723, 0.9449], ["O", 0.9059, 0.4605, 0.5166], ["O", 0.0349, 0.5265, 0.9211], ["Al", 0.7445, 0.7951, 0.5464], ["O", 0.4559, 0.9306, 0.5429], ["O", 0.9914, 0.732, 0.9242], ["O", 0.8073, 0.8725, 0.4487], ["O", 0.393, 0.5578, 0.6663], ["O", 0.1256, 0.1411, 0.4493]]}, "definitions": "The barrier for holes is the channel's valence edge less the insulator's, and that for electrons is the insulator's conduction edge less the channel's. By our own rule, the glass's valence edge passes over one filled level for every 20 anions, which in oxides usually puts it 0.2 to 0.7 eV under the highest, and with nitrogen can put it further. Its conduction edge passes over up to as many empty levels that are spread over fewer than ten atoms.", "run_times": ["r²SCAN and HSE06 on the channel's crystal in our DFT code (8 atoms): 279 s on 16 vCPUs (AMD EPYC).", "melt, quench and vibrations of the glass with PET-MAD, 6 runs (114 atoms): 1,860 to 2,666 s each on 4 vCPUs (AMD EPYC, Intel Xeon).", "r²SCAN relaxation of the glass in our DFT code, 6 runs (114 atoms): 264 to 468 s each on 16 vCPUs (AMD EPYC, Intel Xeon).", "levels of the glass in our DFT code, once with HSE06 and twice with dielectric-dependent PBE0, 6 runs (114 atoms): 201 to 422 s each on 16 vCPUs (AMD EPYC).", "melt and quench of the insulator on the channel with PET-MAD, 10 runs (256 atoms): 673 to 1,844 s each on 16 vCPUs (AMD EPYC, Intel Xeon).", "r²SCAN relaxation of the stack in our DFT code, 10 runs (256 atoms): 275 to 717 s each on 16 vCPUs (AMD EPYC, Intel Xeon)."]}